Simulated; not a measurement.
{"formula": "OsSi", "space_group": "P2_13", "property": "relaxed structure and ground state", "method": {"name": "BLYP", "program": "dft", "in_general": "The crystal is relaxed with density functional theory in a plane-wave PAW code, using BLYP, a GGA functional, with spin. DFT starts from a learned potential's guess (PET-MAD or PET-OMat) where that lies near the starting structure, and from the starting structure too where the guess goes far. A few collinear magnetic orders are tried wherever a moment survives, and the relaxation keeps the starting symmetry unless such an order lowers it. All this is at 0 K, for perfectly ordered crystals, without zero-point energy, spin–orbit coupling, a Hubbard U or long-range dispersion forces."}, "structure": {"cell": {"a": 4.896}, "sites": [["Os", "4a", 0.1377, 0.1377, 0.1377], ["Si", "4a", 0.4196, 0.4196, 0.4196]], "relaxed_in": "BLYP", "starting_structure": "a measured one from the Crystallography Open Database", "before_relaxation": {"space_group": "P2_13", "cell": {"a": 4.729}, "sites": [["Os", "4a", 0.11, 0.11, 0.11], ["Si", "4a", 0.41, 0.41, 0.41]]}}, "values": {"volume_Å3_per_atom": 14.67, "density_g_per_cm3": 12.36, "formation_energy_eV_per_atom": -0.164, "band_gap_eV": 0.4, "least_direct_gap_eV": 0.42, "magnetic_order": "none"}, "measured": ["Measured at an unlisted temperature: a = 4.729 Å (Korst et al., Journal of Physical Chemistry 61, 1541, 1957; COD 1527671). The relaxed volume is 11.0% larger. In the measured cell, the relaxed fractional coordinates put every atom within 0.23 Å of its measured place."], "notes_on_the_results": {"notes": ["Relaxed OsSi: space group P2_13, 8 atoms in the primitive cell, 14.67 Å³ per atom, 12.36 g/cm³", "Neighbours: Os has 7 Si (1 at 2.39, 3 at 2.43 and 3 at 2.94 Å) and 6 Os at 3.00 Å. Si has 7 Os (1 at 2.39, 3 at 2.43 and 3 at 2.94 Å). The shortest Si–Si distance is 3.06 Å.", "Formation energy: −0.164 eV per atom, from hcp Os (space group P6_3/mmc) and Si (space group Fd-3m).", "Magnetism: no moments survive from a start with parallel spins.", "Band gap (BLYP): 0.40 eV, indirect, from a point near k = (0.3, 0, 0) to a point near k = (0.37, 0, 0). At their nearest, the two edges' k-points lie 0.09 Å⁻¹ apart. The least direct gap is 0.42 eV, at a point near k = (0.33, 0, 0). Here k is in the reciprocal axes of the conventional cell."]}, "run_times": {"this_calculation": ["BLYP single point, 2 runs (8 atoms): 4 s (5×5×5 k-mesh, spin-polarised) and 7 s (432 k-points) on 4 vCPUs.", "BLYP relaxation (8 atoms, 250 k-points, 6 steps): 14 s on 4 vCPUs (AMD EPYC).", "BLYP single point with band energies, 3 runs (8 atoms, 250 k-points): from 3 s (bands at 13 k-points) to 13 s (bands at 70 k-points) on 4 vCPUs, summing to 20 s.", "Together these used 3.0 vCPU-minutes."]}}